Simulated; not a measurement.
{"material": "amorphous Ba₀.₇Si₀.₃O₁.₃ on GaN", "family": "amorphous insulators on GaN and silicon carbide", "design": {"channel": "GaN", "host": "Ba", "guest": "Si", "share": 0.3, "nitrogen": 0}, "what": "one cell of amorphous Ba₀.₇Si₀.₃O₁.₃", "formula": "Ba30O56Si13", "method": "Quenched from the melt with the learned potential PET-MAD, which also gave the vibrations, and relaxed with its cell in r²SCAN (our DFT code). The gap with vibrations is from one snapshot, so its difference from the gap at rest is noisy. A gap is at Γ. It passes over one filled level for every 20 anions, and up to as many empty ones that are spread over fewer than ten atoms. Our DFT code is version 0.2.0, and VASP is version 6.6.1, in our patched build r10. PET-MAD gives forces in two ways, as the gradient of its energy and by a quicker direct prediction, which needn't agree with it. This cell was quenched with the gradient, and the glasses in the method's own check against measurements with the direct forces. The optical permittivity is from r²SCAN in VASP.", "check_against_measurements": {"summary": "Barriers for holes were compared with 18 photoemission values from three groups, mostly of simple oxides on GaN. A change of insulator within one group's values was 0.63 eV off, against 1.03 eV for predicting no change, but among the metal oxides alone it was hardly better than predicting no change. Barriers for electrons failed the same check (1.6 eV off, no better than no change), and oxynitrides, the interface's own dipole and the other properties are unchecked.", "properties": {"barrier for holes": {"bar": "missed, with an error in a change of 0.63 eV, where 0.5 was allowed and predicting no change gives 1.03", "least_change_taken_as_resolved": "0.65 eV"}}, "failed": {"barrier for electrons": "an error in a change of 1.63 eV, against a bar of 0.50 and 1.60 for predicting no change"}}, "known_limit": "Against 12 measured cases on GaN and SiC, ten of this method's conduction edges were within about 0.8 eV, as often high as low. MgO's was about 3 eV too low, and that of an oxide of Al and Ti 1.5 eV too high. So a change in the barrier for electrons between insulators was no better than predicting none.", "caveats": ["By our own rule, a cell is partly crystallised if its cations' strongest Bragg peak is over half a perfect crystal's. Glassy ones have 0.15 to 0.4 of it, and some lie between.", "The hybrid's gaps of these glasses can miss those of real films by about 2 eV either way. Silica's is 9.9 eV against a measured 8.9 (Afanas'ev and Stesmans, 2000), and MgO's barriers on GaN are 2.3 eV for holes and 0.1 for electrons, against a measured 1.2 and 2.8 (Supardan and colleagues, 2019)."], "quench_ps": 13.8, "partly_crystallised": false, "density_g_cm3": 4.621, "optical_permittivity_zz": 3.024, "gap_ev": {"r2scan": 3.341, "hse06": 4.243, "dielectric_dependent_pbe0": 5.638, "dielectric_dependent_pbe0_with_vibrations": 5.55}, "cations": {"Ba": {"anions_around": 5.933, "median_bond_angstrom": 2.752}, "Si": {"anions_around": 4.0, "median_bond_angstrom": 1.639}}, "largest_force_left_ev_angstrom": 0.045, "structure_from_learned_potential": {"lattice_angstrom": [[12.503, 0.0, 0.0], [0.0, 12.503, 0.0], [0.0, 0.0, 12.503]], "sites_fractional": [["Ba", 0.196, 0.7478, 0.6025], ["Ba", 0.7374, 0.4101, 0.1031], ["Ba", 0.2599, 0.2595, 0.9798], ["Ba", 0.169, 0.6983, 0.2609], ["Ba", 0.3079, 0.333, 0.264], ["O", 0.6053, 0.0369, 0.5743], ["O", 0.1817, 0.8167, 0.4178], ["Ba", 0.467, 0.1664, 0.4942], ["O", 0.1962, 0.8197, 0.9128], ["O", 0.0481, 0.892, 0.665], ["O", 0.7302, 0.1449, 0.8643], ["O", 0.4421, 0.7788, 0.7171], ["O", 0.6582, 0.4772, 0.3921], ["Ba", 0.0668, 0.9765, 0.4583], ["O", 0.5372, 0.6574, 0.5659], ["O", 0.859, 0.8263, 0.2573], ["O", 0.3277, 0.3418, 0.5903], ["O", 0.4103, 0.7809, 0.9345], ["Si", 0.6414, 0.3473, 0.3844], ["O", 0.2453, 0.4633, 0.1086], ["Si", 0.8451, 0.5105, 0.832], ["O", 0.992, 0.0961, 0.6495], ["Ba", 0.0948, 0.0089, 0.038], ["O", 0.7438, 0.9978, 0.3324], ["Ba", 0.2269, 0.006, 0.7805], ["O", 0.5965, 0.8467, 0.8569], ["Ba", 0.5723, 0.1368, 0.2346], ["Ba", 0.7832, 0.9427, 0.9164], ["O", 0.7167, 0.7923, 0.4059], ["O", 0.8978, 0.9542, 0.0913], ["Si", 0.4708, 0.8399, 0.8304], ["O", 0.3759, 0.1634, 0.1689], ["O", 0.5146, 0.3212, 0.3529], ["Si", 0.6969, 0.178, 0.987], ["O", 0.4602, 0.0122, 0.3604], ["Ba", 0.9112, 0.3951, 0.3903], ["Ba", 0.4392, 0.6261, 0.1639], ["Si", 0.9023, 0.8305, 0.1309], ["O", 0.603, 0.2668, 0.9989], ["O", 0.0911, 0.3076, 0.2656], ["Ba", 0.2897, 0.0063, 0.2717], ["O", 0.349, 0.6068, 0.6464], ["O", 0.1362, 0.5286, 0.9358], ["Si", 0.7978, 0.8835, 0.3617], ["Ba", 0.5435, 0.8722, 0.4812], ["Ba", 0.5658, 0.0879, 0.756], ["Ba", 0.9329, 0.2312, 0.8593], ["O", 0.2371, 0.2773, 0.77], ["Ba", 0.5258, 0.4068, 0.8691], ["O", 0.9855, 0.1855, 0.4025], ["O", 0.7267, 0.4583, 0.821], ["Ba", 0.7889, 0.098, 0.53], ["O", 0.0237, 0.7839, 0.1261], ["O", 0.3207, 0.1347, 0.6403], ["O", 0.8446, 0.9478, 0.7061], ["O", 0.2007, 0.1708, 0.3871], ["O", 0.2697, 0.069, 0.9553], ["Ba", 0.6825, 0.4926, 0.6118], ["Ba", 0.0293, 0.4108, 0.092], ["Si", 0.2889, 0.7837, 0.9928], ["O", 0.6171, 0.5763, 0.1077], ["O", 0.873, 0.5481, 0.5546], ["O", 0.9271, 0.4551, 0.7408], ["O", 0.4221, 0.9579, 0.8197], ["O", 0.4558, 0.264, 0.7442], ["Ba", 0.0127, 0.6937, 0.9281], ["Si", 0.2498, 0.5301, 0.9974], ["Ba", 0.8635, 0.1185, 0.2069], ["Si", 0.0888, 0.1897, 0.319], ["O", 0.3033, 0.848, 0.1056], ["O", 0.8855, 0.9049, 0.4557], ["O", 0.6676, 0.2966, 0.5034], ["Si", 0.9745, 0.5158, 0.6298], ["O", 0.5351, 0.5891, 0.7648], ["O", 0.8244, 0.7606, 0.0526], ["O", 0.2714, 0.6576, 0.0345], ["O", 0.8082, 0.2247, 0.0396], ["O", 0.0659, 0.2282, 0.9974], ["Ba", 0.1239, 0.2414, 0.5713], ["Ba", 0.426, 0.5003, 0.4709], ["Ba", 0.864, 0.7616, 0.614], ["Si", 0.3384, 0.2553, 0.6892], ["O", 0.3431, 0.4855, 0.9212], ["O", 0.0762, 0.0857, 0.2409], ["O", 0.8887, 0.4918, 0.2263], ["O", 0.7203, 0.2904, 0.295], ["O", 0.0507, 0.428, 0.5737], ["O", 0.9956, 0.0073, 0.8443], ["Ba", 0.2131, 0.4814, 0.7398], ["Ba", 0.6681, 0.6651, 0.9315], ["O", 0.0442, 0.6215, 0.6631], ["Ba", 0.4366, 0.0112, 0.0272], ["Si", 0.9692, 0.9857, 0.7178], ["Ba", 0.7491, 0.6318, 0.2654], ["Si", 0.4678, 0.6537, 0.6761], ["O", 0.6578, 0.0684, 0.0483], ["O", 0.8915, 0.4893, 0.9505], ["O", 0.3341, 0.5682, 0.3186], ["O", 0.8392, 0.6392, 0.8043]]}, "structure_after_r2scan": {"lattice_angstrom": [[12.601, 0.522, 0.214], [0.522, 12.392, 0.172], [0.214, 0.172, 12.41]], "sites_fractional": [["Ba", 0.2032, 0.7537, 0.5965], ["Ba", 0.7579, 0.4027, 0.0934], ["Ba", 0.2486, 0.2562, 0.9858], ["Ba", 0.2065, 0.7003, 0.2507], ["Ba", 0.2819, 0.3331, 0.2801], ["O", 0.6049, 0.0457, 0.5714], ["O", 0.2089, 0.8348, 0.4116], ["Ba", 0.4651, 0.1775, 0.4991], ["O", 0.2146, 0.8087, 0.911], ["O", 0.0383, 0.8818, 0.6786], ["O", 0.6771, 0.2155, 0.8474], ["O", 0.4386, 0.7801, 0.714], ["O", 0.6504, 0.4808, 0.3704], ["Ba", 0.0603, 0.9759, 0.4672], ["O", 0.5284, 0.6605, 0.5544], ["O", 0.867, 0.8178, 0.2662], ["O", 0.3662, 0.3455, 0.6393], ["O", 0.4265, 0.7754, 0.9355], ["Si", 0.6397, 0.3501, 0.373], ["O", 0.2401, 0.4574, 0.1102], ["Si", 0.8707, 0.5077, 0.8148], ["O", 0.9916, 0.0943, 0.6703], ["Ba", 0.0964, 0.9963, 0.0573], ["O", 0.7501, 0.0052, 0.3255], ["Ba", 0.2217, 0.9998, 0.783], ["O", 0.5998, 0.8418, 0.8359], ["Ba", 0.5666, 0.141, 0.2233], ["Ba", 0.7811, 0.9542, 0.9419], ["O", 0.7201, 0.8018, 0.414], ["O", 0.8961, 0.9589, 0.1062], ["Si", 0.473, 0.8372, 0.8251], ["O", 0.3636, 0.1704, 0.1651], ["O", 0.5174, 0.3272, 0.3365], ["Si", 0.6612, 0.1997, 0.9773], ["O", 0.4647, 0.0257, 0.3631], ["Ba", 0.9044, 0.4028, 0.386], ["Ba", 0.4695, 0.4843, 0.15], ["Si", 0.9086, 0.8304, 0.1389], ["O", 0.5882, 0.3021, 0.0301], ["O", 0.0752, 0.3058, 0.2695], ["Ba", 0.2946, 0.0043, 0.2868], ["O", 0.3503, 0.6085, 0.6508], ["O", 0.1468, 0.5538, 0.9397], ["Si", 0.8014, 0.8869, 0.3651], ["Ba", 0.5434, 0.8784, 0.4893], ["Ba", 0.5768, 0.0658, 0.7664], ["Ba", 0.9259, 0.233, 0.8711], ["O", 0.2103, 0.28, 0.7717], ["Ba", 0.5251, 0.3851, 0.8332], ["O", 0.9778, 0.1876, 0.4174], ["O", 0.7532, 0.4747, 0.7859], ["Ba", 0.7819, 0.1079, 0.5251], ["O", 0.0323, 0.7837, 0.1238], ["O", 0.3131, 0.1405, 0.6426], ["O", 0.8366, 0.9614, 0.7243], ["O", 0.1919, 0.1727, 0.4008], ["O", 0.2483, 0.0649, 0.9558], ["Ba", 0.6884, 0.5063, 0.5929], ["Ba", 0.0314, 0.4284, 0.0904], ["Si", 0.3054, 0.7731, 0.9956], ["O", 0.6299, 0.5701, 0.0944], ["O", 0.8784, 0.5594, 0.5479], ["O", 0.9638, 0.4589, 0.7233], ["O", 0.417, 0.9574, 0.8194], ["O", 0.416, 0.2174, 0.8107], ["Ba", 0.024, 0.7291, 0.9151], ["Si", 0.2581, 0.5301, 0.0009], ["Ba", 0.8732, 0.1348, 0.2076], ["Si", 0.0817, 0.1893, 0.3323], ["O", 0.2996, 0.8451, 0.104], ["O", 0.8848, 0.9078, 0.4591], ["O", 0.6555, 0.3069, 0.4989], ["Si", 0.991, 0.5223, 0.6041], ["O", 0.5404, 0.5837, 0.7539], ["O", 0.8318, 0.7711, 0.0593], ["O", 0.301, 0.6457, 0.042], ["O", 0.7798, 0.1902, 0.0287], ["O", 0.0368, 0.2306, 0.0222], ["Ba", 0.1117, 0.2397, 0.59], ["Ba", 0.4305, 0.4984, 0.4725], ["Ba", 0.8658, 0.7684, 0.622], ["Si", 0.3294, 0.2442, 0.7176], ["O", 0.3475, 0.4668, 0.9247], ["O", 0.08, 0.0813, 0.26], ["O", 0.8782, 0.4976, 0.2163], ["O", 0.727, 0.2849, 0.2923], ["O", 0.0622, 0.4338, 0.5341], ["O", 0.9881, 0.9881, 0.8632], ["Ba", 0.2125, 0.4868, 0.745], ["Ba", 0.6703, 0.6529, 0.912], ["O", 0.0564, 0.626, 0.6304], ["Ba", 0.4199, 0.0079, 0.0244], ["Si", 0.9623, 0.9825, 0.7349], ["Ba", 0.7361, 0.6486, 0.249], ["Si", 0.4655, 0.654, 0.6711], ["O", 0.6098, 0.0839, 0.0057], ["O", 0.9014, 0.4503, 0.9299], ["O", 0.3379, 0.5415, 0.3112], ["O", 0.869, 0.64, 0.8126]]}, "run_times": ["r²SCAN and HSE06 on the channel's crystal in our DFT code (4 atoms): 11 s on 16 vCPUs (Intel Xeon).", "melt and quench of the insulator on the channel with PET-MAD, 10 runs (278 atoms): 773 to 8,882 s each on 16 vCPUs (AMD EPYC, Intel Xeon).", "r²SCAN relaxation of the stack in our DFT code, 10 runs (368 atoms): 432 to 838 s each on 16 vCPUs (AMD EPYC).", "melt, quench and vibrations of the glass with PET-MAD, on its energy's gradient, 6 runs (99 atoms): 2,307 to 2,384 s each on 4 vCPUs (AMD EPYC).", "r²SCAN relaxation of the glass in our DFT code, 6 runs (99 atoms): 312 to 869 s each on 16 vCPUs (AMD EPYC, Intel Xeon).", "levels of the glass in our DFT code, once with HSE06 and twice with dielectric-dependent PBE0, 6 runs (99 atoms): 325 to 898 s each on 16 vCPUs (AMD EPYC, Intel Xeon)."]}